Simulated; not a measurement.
{"material": "A free film of polar orthorhombic (Pca2₁) ZrO2 with (111) faces, 5 layers of cations thick, at its crystal's own lattice, with 2 × (O replaced by 2 F) on each face of the cell", "series": ["A free film of polar orthorhombic (Pca2₁) ZrO2 with (111) faces, 5 layers of cations thick, at its crystal's own lattice, with both faces ended alike. What changes is the ending.", "A free film of a compound in the phase polar orthorhombic (Pca2₁) with (111) faces, 5 layers of cations thick, at its crystal's own lattice, with 2 × (O replaced by 2 F) on each face of the cell. What changes is the compound.", "A free film of ZrO2 with faces that come from the fluorite cube's {111}, 5 layers of cations thick, at its crystal's own lattice, with 2 × (O replaced by 2 F) on each face of the cell. What changes is the phase and its face.", "A free film of polar orthorhombic (Pca2₁) ZrO2 with (111) faces, 5 layers of cations thick, at its crystal's own lattice, with n × (O replaced by 2 F) on each face of the cell. What changes is the number n."], "method": "Plane-wave PAW DFT in VASP 6.6.1, with static nuclei and a 600 eV cutoff, on a neutral periodic film of Zr20O36F8 with 14 Å of vacuum and a dipole correction. It was cut from the crystal's r²SCAN+rVV10 structure (indexed on a cell of 5.273, 5.062 and 5.085 Å at 90.0°, 90.0° and 90.0°), with a face of 7.175 × 7.310 Å at 60.8°. Energies are on a 1×2 k-mesh that is shifted off Γ. Levels are on a 2×2 one with Γ, which can miss a band's edge, and so are HSE06's energies, as differences from r²SCAN+rVV10's. One-shot HSE06 is HSE06's energy and levels on r²SCAN+rVV10's orbitals, without self-consistency. There is no vibrational energy, substrate or electrode. The learned potential PET-MAD, with an electrostatic term of ours, relaxed 1044 arrangements of a face on 1 cut of the crystal, with the inside held, and then 47 whole films. It also relaxed 2 starts made from the forms that like films take at another thickness or strain, in a smaller cell or in a like compound. With steps from PET-MAD, r²SCAN+rVV10 relaxed 7 structures, and this is the lowest that keeps the phase. The others ended +0.02, +0.03, +0.14, +0.15, +0.31 and -0.36 eV from it. No larger cell was searched, and no other phase unless this film or a like one fell into it. Every atom was free, with no symmetry. The other functionals' values are single points on that structure and on its crystal's. By our own marks, a film keeps its phase if at most a twentieth of its middle layers' bonds break, as few are new, and as vectors they lie within 0.35 Å of the crystal's on average. A bond that moves by over 1.2 Å counts as broken.", "known_errors": ["We have no measured energy for this sort of ending.", "The crystals' ionisation energies in HSE06, one-shot or self-consistent, against 9 from photoemission on oxides and GaN: 7% off on average (our mark is 10%), and 3 are too large in size; the changes between them are 71% off (mark 50%), and 24 of 27 go the right way. This missed our marks.", "A search with twice the effort, from another seed, found a lower form, by over 0.02 J/m², in 3 of 34 films with an ending or moved ions that keep their phase. The largest gain was 0.09 J/m², or 8% of their mean surface energy.", "The records give the forms so found, but a film with no such start may have missed as much.", "In PBEsol, Quantum ESPRESSO's energies for each area differ from VASP's by 1.1% on average, in 82 of our bare films.", "On average over the 319 of our bare ZrO2 films that had both, one-shot HSE06 differs from self-consistent HSE06 by 0.2% in the energy for each area, +0.05 eV (+0.6%) in the ionisation energy and +0.12 eV (+2.4%) in the gap."], "doubts": ["Some of these results are doubtful; see the notes after them."], "thickness_at_the_crystal's_density_nm": 1.48, "r²SCAN+rVV10_phase": "Of the 53 bonds that its middle has as cut, it has broken 0, and it has made 0 new. As vectors they lie 0.18 Å from the crystal's. The coordination there is 6.4. So it keeps its phase. It is only metastable, as another film that was found lies 0.36 eV a cell (18 meV per cation) lower in r²SCAN+rVV10, at the same lattice. Of the 53 bonds that that one's middle has as cut, it has broken 0, and it has made 6 new. As vectors they lie 0.48 Å from the crystal's. The coordination there is 6.4. So it has left its phase, as it was cut. Of the compound's crystals that we calculated, each turned and strained to fit, the nearest to its middle is tetragonal (P4₂/nmc), with the atoms a root-mean-square 0.04 Å off, and the next is cubic P-43m (the rhombohedral R3m phase before any strain), at 0.18 Å.", "energies": {"about": "The film's energy over that of its crystal and the gases, for the area of its two faces, so it's their mean. The cell takes up 8 HF and gives off 4 H2O, as free molecules at 0 K.", "excess_energy_J_per_m2": {"r²SCAN+rVV10": 0.047, "r²SCAN": -0.155, "PBEsol": -0.063, "LDA": 0.0, "one-shot HSE06": -0.15}, "the_compound's_usual_phase": "monoclinic (P2₁/c)", "the_film's_energy_over_that_phase's_crystal_and_the_gases_meV_per_cation": {"r²SCAN+rVV10": 48.3, "r²SCAN": 5.8, "PBEsol": 34.2, "LDA": 40.2, "one-shot HSE06": 19.6}, "its_own_crystal's_part_of_that_meV_per_cation": {"r²SCAN+rVV10": 34.8, "r²SCAN": 50.0, "PBEsol": 52.3, "LDA": 40.1, "one-shot HSE06": 62.4}, "coverage": "4.37 × (O replaced by 2 F) per nm²", "energy_of_the_change_from_the_bare_film_eV": {"for": "each (O replaced by 2 F)", "r²SCAN+rVV10": -2.201, "r²SCAN": -2.146, "PBEsol": -1.934, "LDA": -2.19, "one-shot HSE06": -1.993, "methods_agree_on_the_sign": "yes"}}, "r²SCAN+rVV10_stress": {"about": "The film's stress beyond its crystal's, as the mean of its two faces. It's positive where a face would shrink, and x is along the cell's first axis.", "excess_stress_N_per_m": {"xx": -0.47, "yy": 0.97, "xy": -0.53}}, "r²SCAN+rVV10_polarisation": {"the_crystal's_bound_charge_by_formal_charges": "0.91 e on each face of the cell (32 μC/cm²), positive on the bottom", "cations'_mean_shift_against_the_anions_along_x_y_and_the_normal_A": {"in_the_crystal": [0.205, -0.115, -0.169], "in_the_film's_middle": [0.174, -0.071, -0.047]}, "about_that_shift": "The film's is the crystal's, plus the mean change in each middle cation's offset from the centre of the 8 anions that are its nearest in the unstrained crystal. ", "that_shift_in_the_middle_along_the_crystal's_as_percent_of_it": 62}, "levels_eV": {"the_top's_vacuum_over_the_bottom's": {"r²SCAN+rVV10": 1.3, "r²SCAN": 1.3, "PBEsol": 1.18, "LDA": 1.19}, "about_the_edges": "Against the vacuum beside each face. The film's own edges are its last filled and first empty levels, wherever in the film they lie. The crystal's edges are those of the bulk, placed by the mean potential at the middle layers' cations, so they leave out surface states and confinement.", "the_film's_own_edges": {"r²SCAN+rVV10": {"top": {"ionisation_energy": 9.1, "electron_affinity": 5.42}, "bottom": {"ionisation_energy": 7.8, "electron_affinity": 4.12}, "gap": 3.68}, "one-shot HSE06": {"top": {"ionisation_energy": 9.9, "electron_affinity": 4.94}, "bottom": {"ionisation_energy": 8.59, "electron_affinity": 3.64}, "gap": 4.96}}, "the_crystal's_edges": {"r²SCAN+rVV10": {"top": {"ionisation_energy": 9.55, "electron_affinity": 5.16}, "bottom": {"ionisation_energy": 8.25, "electron_affinity": 3.86}, "gap": 4.39}, "one-shot HSE06": {"top": {"ionisation_energy": 10.29, "electron_affinity": 4.69}, "bottom": {"ionisation_energy": 8.99, "electron_affinity": 3.39}, "gap": 5.6}}, "change_in_the_crystal's_ionisation_energy_from_the_bare_film_as_the_faces'_mean": {"r²SCAN+rVV10": 1.46, "one-shot HSE06": 1.45, "methods_agree_on_the_sign": "yes"}}, "r²SCAN+rVV10_structure": {"about": "Coordinations are Hoppe's effective ones, with their weighted bond lengths. An anion's charge is Bader's, with its hydrogens'. A face's anions are those down to 1.2 Å under its outer layer of cations.", "space_group_within_0.05_A": "P1", "its_cut_leaves_two_like_faces": false, "the_crystal": {"coordination": 6.8, "bond_A": 2.148, "bader_charge_e": 2.68, "anions": ["4 O on 3 cations at 2.12 Å, -1.33 e", "4 O on 4 cations at 2.19 Å, -1.35 e"]}, "layers_of_cations_from_the_top": {"coordination": [5.9, 6.4, 6.4, 6.2, 5.7], "bond_A": [2.099, 2.132, 2.132, 2.127, 2.085], "bader_charge_e": [2.71, 2.68, 2.68, 2.68, 2.7]}, "spacings_between_them_A": [3.006, 2.996, 3.003, 3.03], "their_changes_from_the_crystal's_percent": [1.3, 1.0, 1.2, 2.2], "each_face's_anions_and_any_foreign_ones_inside": {"top": ["2 F on 1 cation at 1.89 Å, -0.67 e", "2 F on 2 cations at 2.13 Å, -0.76 e", "4 O on 3 cations at 2.12 Å, -1.31 e", "2 O on 4 cations at 2.20 Å, -1.36 e"], "bottom": ["2 F on 1 cation at 1.91 Å, -0.68 e", "1 F on 2 cations at 2.14 Å, -0.77 e", "1 F on 3 cations at 2.32 Å, -0.78 e", "5 O on 3 cations at 2.13 Å, -1.33 e", "1 O on 4 cations at 2.22 Å, -1.36 e"]}, "cell_A": [[7.175, 0.0, 0.0], [3.572, 6.378, 0.0], [0.0, 0.0, 30.2]], "fractional_positions": {"F": "0.8885 0.5684 0.7675; 0.4434 0.4905 0.7671; 0.2790 0.2415 0.7403; 0.7420 0.9529 0.7292; 0.1437 0.0281 0.2729; 0.7456 0.9585 0.2728; 0.5380 0.7487 0.2466; 0.1084 0.7288 0.2325", "O": "0.3056 0.8608 0.7215; 0.8085 0.2960 0.7180; 0.1366 0.6376 0.6981; 0.6706 0.6732 0.6828; 0.1350 0.1818 0.6699; 0.5172 0.2513 0.6696; 0.9355 0.9542 0.6403; 0.4117 0.6184 0.6294; 0.4715 0.9813 0.6251; 0.9763 0.5390 0.6229; 0.8064 0.3243 0.5996; 0.3284 0.3428 0.5811; 0.7813 0.8773 0.5718; 0.1897 0.9386 0.5698; 0.5958 0.6378 0.5409; 0.0670 0.3075 0.5295; 0.1325 0.6695 0.5282; 0.6356 0.2291 0.5252; 0.4651 0.0133 0.4999; 0.9874 0.0276 0.4822; 0.4390 0.5621 0.4718; 0.8515 0.6267 0.4714; 0.2541 0.3253 0.4416; 0.7277 0.9902 0.4301; 0.7925 0.3572 0.4288; 0.2919 0.9181 0.4251; 0.1248 0.7005 0.4011; 0.6473 0.7136 0.3827; 0.5176 0.3118 0.3728; 0.0963 0.2577 0.3726; 0.9149 0.0122 0.3409; 0.4487 0.0441 0.3299; 0.3852 0.6789 0.3293; 0.9504 0.6116 0.3229; 0.7835 0.3913 0.2973; 0.3086 0.3955 0.2851", "Zr": "0.9804 0.4733 0.7090; 0.4778 0.5235 0.7060; 0.9973 0.9897 0.7032; 0.4622 0.0060 0.6949; 0.6395 0.1706 0.6068; 0.6581 0.6662 0.6067; 0.1388 0.2102 0.6017; 0.1318 0.6955 0.5998; 0.3152 0.3574 0.5075; 0.3032 0.8529 0.5067; 0.7992 0.8973 0.5044; 0.7883 0.3845 0.4996; 0.9592 0.5469 0.4086; 0.9696 0.0433 0.4067; 0.4565 0.5871 0.4042; 0.4470 0.0721 0.4009; 0.6157 0.2402 0.3099; 0.1179 0.2804 0.3073; 0.6269 0.7325 0.3069; 0.1140 0.7522 0.2950"}}, "notes_on_the_results": {"doubts": ["By formal charges, the crystal's polarisation and any moved ions leave over 11 μC/cm² on each face. So its energy and stress include those of the field and the changed polarisation throughout it, and aren't its faces' own.", "No barrier towards the lower film was calculated, so this one may only rest on a shoulder on the way there."]}, "run_times": ["a crystal's r²SCAN+rVV10 relaxation in VASP, with steps from PET-MAD, 10 runs (12 to 24 atoms): 274 to 1,537 s each on 16 vCPUs (AMD EPYC, Intel Xeon).", "a search of the faces with the learned potential PET-MAD, 5 runs (60 to 64 atoms): 288 to 650 s each on 16 vCPUs (AMD EPYC, Intel Xeon).", "a film's r²SCAN+rVV10 relaxation in VASP, with steps from PET-MAD, 10 runs (60 to 64 atoms): 636 to 2,165 s each on 16 vCPUs (AMD EPYC, Intel Xeon).", "relaxations with the learned potential PET-MAD, 3 runs (60 to 64 atoms): 72 to 103 s each on 8 vCPUs (AMD EPYC, Intel Xeon).", "a film's single points in VASP, in r²SCAN+rVV10, r²SCAN, PBEsol and the LDA, with Bader's charges by critic2, 2 runs (60 to 64 atoms): 1,638 to 2,123 s each on 16 vCPUs (AMD EPYC, Intel Xeon).", "a film's one-shot HSE06 single point in VASP, after one in r²SCAN+rVV10, 2 runs (60 to 64 atoms): 1,203 to 2,212 s each on 16 vCPUs (AMD EPYC).", "a crystal's single points in VASP, in r²SCAN+rVV10, r²SCAN, PBEsol and the LDA, with Bader's charges by critic2 (12 atoms): 209 s on 8 vCPUs (Intel Xeon).", "a crystal's one-shot HSE06 single point in VASP, after one in r²SCAN+rVV10, 3 runs (12 atoms): 171 to 297 s each on 8 vCPUs (AMD EPYC).", "a crystal's single points in VASP, in r²SCAN+rVV10, r²SCAN, PBEsol and the LDA, with Bader's charges by critic2, 2 runs (12 atoms): 179 to 240 s each on 16 vCPUs (AMD EPYC).", "a crystal's r²SCAN+rVV10 relaxation in VASP, with steps from PET-MAD, 2 runs (12 atoms): 330 to 446 s each on 8 vCPUs (Intel Xeon).", "a molecule's r²SCAN+rVV10 relaxation in VASP, and its single points in the other functionals, 2 runs (2 to 3 atoms): 457 to 496 s each on 16 vCPUs (AMD EPYC)."]}